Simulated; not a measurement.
{"material": "amorphous TiO₂", "defect": "Cu in place of Ti", "method": "These results are calculated by density functional theory, in the hybrid HSE06 unless a key names another functional. The film is modelled by 6 periodic cells, with no surface, which were chosen from 8 for a low energy and a wide gap. First the learned potential PET-MAD-S 1.6 quenched them from the melt at about 50 K/ps, with springs to keep hot anions from pairing. r²SCAN then aged each by keeping whichever of over 100 local disturbances lowered it, and r²SCAN+rVV10 relaxed it to zero stress. Plain r²SCAN then relaxed its atoms once more. Each site is a random Ti atom of a cell. The film only relaxes about the defect, and isn't melted or annealed with it, so an impurity that was there during growth may be bonded otherwise. Our plane-wave PAW DFT code relaxed each charge at fixed volume and spin, first in r²SCAN (500 eV) from distorted starts and from the neighbouring charges' structures, and then in HSE06 (450 eV) from the best of those, and at some sites also from the bond that two holes make in the cell with nothing added, at Γ. Spin–orbit coupling and zero-point motion are left out. Charged cells have Kumagai and Oba's correction, and vertical levels that of Gake et al., both in our own code, with the film's dielectric constants from perturbation theory in r²SCAN, at Γ in one to three of its cells. A carrier that is trapped away from the defect gets a point charge of its own, even in a neutral cell. Where such a neutral has one pair and no spin, the defect's point charge is shifted by the dipole of the ions' moves. With a distant carrier the correction is rough, and can be off by more than the error stated below.", "known_error": "In our tests, mostly on vacancies, H and main-group guests in oxides and nitrides, a site's thermodynamic level in HSE06 moved by 0.05 eV in VASP at the same structures (root mean square), by 0.2 in a cell four times as large, and by 0.2 with 60% more starts, which moved a mean of six sites by 0.1. Most hardly moved, and a few by 1 eV or more. Those starts moved HSE06's vertical levels by 0.4 eV, and formation energies in both HSE06 and r²SCAN by 0.2, apart from two sites in Si₃N₄. Where we compared them, HSE06's gaps of such cells lay from about 1.5 eV under measured ones (SiO₂ and AlN) to about 1 over (Nb₂O₅), so whether a level near an edge is in a real film's gap isn't settled.", "check_against_measurements": "In HSE06, eleven vertical levels in amorphous oxides were 0.9 eV from measured absorption, photoemission and detrapping energies (root mean square), which misses our bar of 0.6, though an absorption also has the attraction that these leave out. The error in a change was 1.2 eV, against 2.1 for predicting none. HSE06's thermodynamic levels in two silicate glasses failed against redox potentials in melts: under 80% of pairs were in order, and changes were worse than predicting none. A melt compensates each charge and these cells don't, and the errors follow the defect's charge, by about 1 eV for each unit.", "definitions": "A level is the Fermi level at which two relaxed charges are equal in energy, whatever barrier lies between them. A vertical level keeps the atoms of its first charge, and has no attraction between electron and hole. Each method's edges are its own highest filled and lowest empty levels of the same cell with nothing added. They can be tail states, and they and the film's own traps can lie on the miscoordinated atoms that a fast quench leaves. U is the level at which a charge gains an electron less that at which it loses one. It is given only at sites where every carrier is on or beside the defect, and the spin on the Cu changes in both steps with no bond between anions made or broken, so its mean needn't be the difference of the mean levels. A carrier counts as spread if under about half of it lies in a sphere of 15 atoms' volume. So small a cell can't hold a shallow, hydrogen-like state. A state with no unpaired electron is spin-restricted. Some vertical levels' final states were also tried with two unpaired electrons, of parallel or opposed spins, and the lowest that is on or beside the defect counts. Each method has its own state of each charge, which is the lowest that it found before any correction, except that one with a spread carrier has to be 0.7 eV lower to count, and one with a carrier trapped elsewhere 0.5 eV. Charges that weren't tried can be lower, as the film itself can trap further carriers. A bond is any contact within 0.45 Å of the covalent radii's sum that no third atom bridges at over 80°. But two cations, or two anions, that have two N or O neighbours in common count as bonded only if they share a filled orbital near the gap. Formation energies have the Fermi level at the method's own valence edge, and exchange atoms with fcc Cu and ω-Ti. They leave out what the glass itself gained, where undoing the defect shows a gain. If the Cu held all the change, its formal valence would be the charge plus 4.", "charges_tried": ["0", "−1", "−2", "−3"], "sites": 6, "levels": [{"charges": "0/−1", "above_valence_edge_in_hse06_ev": null, "below_conduction_edge_in_hse06_ev": null, "above_valence_edge_by_site_in_hse06_ev": [null, null, null, null, 2.22, 2.49], "above_valence_edge_in_r2scan_ev": null, "notes_on_hse06": ["At 4 of the 6 sites there is no value, as at charge 0 two holes may do better in the bond that they make in the cell with nothing added, which the search didn't settle.", "At 2 of the 6 sites a carrier lies mainly on the film's atoms beyond the defect's first neighbours at charge 0, in a trap that the film has anyway or that the defect made."]}, {"charges": "−1/−2", "above_valence_edge_in_hse06_ev": {"mean": 1.29, "standard_deviation": 0.07, "sites": 6}, "below_conduction_edge_in_hse06_ev": {"mean": 2.95, "standard_deviation": 0.06, "sites": 6}, "above_valence_edge_by_site_in_hse06_ev": [1.42, 1.28, 1.26, 1.3, 1.28, 1.2], "above_valence_edge_in_r2scan_ev": {"mean": 1.09, "standard_deviation": 0.08, "sites": 6}}, {"charges": "−2/−3", "above_valence_edge_in_hse06_ev": {"mean": 3.59, "standard_deviation": 0.15, "sites": 6}, "below_conduction_edge_in_hse06_ev": {"mean": 0.65, "standard_deviation": 0.16, "sites": 6}, "above_valence_edge_by_site_in_hse06_ev": [3.67, 3.31, 3.72, 3.57, 3.67, 3.6], "above_valence_edge_in_r2scan_ev": {"mean": 2.56, "standard_deviation": 0.07, "sites": 6}}, {"charges": "0/−2", "above_valence_edge_in_hse06_ev": null, "below_conduction_edge_in_hse06_ev": null, "above_valence_edge_by_site_in_hse06_ev": [null, null, null, null, 1.75, 1.85], "above_valence_edge_in_r2scan_ev": null, "notes_on_hse06": ["At 4 of the 6 sites there is no value, as at charge 0 two holes may do better in the bond that they make in the cell with nothing added, which the search didn't settle.", "At 2 of the 6 sites a carrier lies mainly on the film's atoms beyond the defect's first neighbours at charge 0, in a trap that the film has anyway or that the defect made."]}], "vertical_levels": [{"from_charge": "−1", "to_charge": "−2", "above_valence_edge_in_hse06_ev": {"mean": 2.41, "standard_deviation": 0.07, "sites": 6}, "below_conduction_edge_in_hse06_ev": {"mean": 1.83, "standard_deviation": 0.06, "sites": 6}, "above_valence_edge_by_site_in_hse06_ev": [2.46, 2.37, 2.42, 2.51, 2.39, 2.32]}, {"from_charge": "−2", "to_charge": "−1", "above_valence_edge_in_hse06_ev": {"mean": 0.32, "standard_deviation": 0.08, "sites": 6}, "below_conduction_edge_in_hse06_ev": {"mean": 3.92, "standard_deviation": 0.08, "sites": 6}, "above_valence_edge_by_site_in_hse06_ev": [0.45, 0.24, 0.29, 0.31, 0.37, 0.24]}, {"from_charge": "−2", "to_charge": "−3", "above_valence_edge_in_hse06_ev": {"mean": 4.46, "standard_deviation": 0.09, "sites": 6}, "below_conduction_edge_in_hse06_ev": {"mean": -0.22, "standard_deviation": 0.09, "sites": 6}, "above_valence_edge_by_site_in_hse06_ev": [4.56, 4.38, 4.4, 4.58, 4.39, 4.43], "notes_on_hse06": ["At all 6 sites it lies within the conduction band."]}, {"from_charge": "−3", "to_charge": "−2", "above_valence_edge_in_hse06_ev": {"mean": 2.39, "standard_deviation": 0.36, "sites": 6}, "below_conduction_edge_in_hse06_ev": {"mean": 1.85, "standard_deviation": 0.38, "sites": 6}, "above_valence_edge_by_site_in_hse06_ev": [2.27, 1.85, 2.62, 2.16, 2.84, 2.57]}], "u_by_charge_in_hse06_ev": {"−2": {"mean": 2.3, "standard_deviation": 0.15, "sites": 6}}, "states_in_hse06": [{"charge": "0", "sites_by_where_its_carriers_lie": null, "sites_where_it_is_the_lowest_of_the_charges_tried_somewhere_in_the_gap": 2, "sites_where_the_lowest_charge_is_unknown_as_one_has_no_energy": 4, "sites_by_unpaired_electrons": null, "sites_by_element_with_most_spin": null, "sites_with_a_new_bond_between_anions": null, "spin_on_the_added_Cu_where_the_state_has_unpaired_electrons": null, "bonds_of_the_added_Cu": null, "formation_energy_in_r2scan_ev": null}, {"charge": "−1", "sites_by_where_its_carriers_lie": {"on or beside the defect": 6}, "sites_where_it_is_the_lowest_of_the_charges_tried_somewhere_in_the_gap": 0, "sites_where_the_lowest_charge_is_unknown_as_one_has_no_energy": 4, "sites_by_unpaired_electrons": {"0": 4, "2": 2}, "sites_by_element_with_most_spin": {"Cu": 2}, "spin_on_the_added_Cu_where_the_state_has_unpaired_electrons": {"mean": 1.05, "standard_deviation": 0.0, "sites": 2}, "bonds_of_the_added_Cu": {"O": {"mean_number": 5.0, "mean_length_angstrom": 1.94}}, "formation_energy_in_r2scan_ev": {"mean": 10.17, "standard_deviation": 0.29, "sites": 6}}, {"charge": "−2", "sites_by_where_its_carriers_lie": {"on or beside the defect": 6}, "sites_where_it_is_the_lowest_of_the_charges_tried_somewhere_in_the_gap": 2, "sites_where_the_lowest_charge_is_unknown_as_one_has_no_energy": 4, "sites_by_unpaired_electrons": {"1": 6}, "sites_by_element_with_most_spin": {"Cu": 6}, "spin_on_the_added_Cu_where_the_state_has_unpaired_electrons": {"mean": 0.75, "standard_deviation": 0.02, "sites": 6}, "bonds_of_the_added_Cu": {"O": {"mean_number": 5.0, "mean_length_angstrom": 2.03}}, "formation_energy_in_r2scan_ev": {"mean": 11.26, "standard_deviation": 0.35, "sites": 6}}, {"charge": "−3", "sites_by_where_its_carriers_lie": {"on or beside the defect": 6}, "sites_where_it_is_the_lowest_of_the_charges_tried_somewhere_in_the_gap": 2, "sites_where_the_lowest_charge_is_unknown_as_one_has_no_energy": 4, "sites_by_unpaired_electrons": {"0": 6}, "bonds_of_the_added_Cu": {"O": {"mean_number": 3.8, "mean_length_angstrom": 2.05}}, "formation_energy_in_r2scan_ev": {"mean": 13.82, "standard_deviation": 0.36, "sites": 6}}], "film": {"cells": 6, "atoms_in_a_cell": {"O": 72, "Ti": 36}, "atoms_of_all_its_cells_by_number_of_bonds_in_r2scan": {"O": {"2": 92, "3": 292, "4": 48}, "Ti": {"4": 3, "5": 57, "6": 137, "7": 19}}, "density_in_r2scan_rvv10_g_per_cm3": 3.85, "static_dielectric_constant_in_r2scan": 33.0, "electronic_dielectric_constant_in_r2scan": 5.6, "gap_in_hse06_ev": 4.24, "gap_in_r2scan_ev": 2.98, "cells_found_to_trap_one_hole_stably_with_nothing_added_in_hse06": "6 of 6", "level_of_that_hole_above_valence_edge_in_hse06_ev": {"mean": 1.12, "standard_deviation": 0.08, "sites": 6}, "cells_found_to_trap_one_electron_stably_with_nothing_added_in_hse06": "6 of 6", "level_of_that_electron_above_valence_edge_in_hse06_ev": {"mean": 3.54, "standard_deviation": 0.08, "sites": 6}}, "run_times": ["a batch of r²SCAN relaxations in our DFT code, 122 runs (108 atoms): 12 to 626 s each on 16 vCPUs (AMD EPYC, Intel Xeon).", "a batch of HSE06 relaxations in our DFT code, 46 runs (108 atoms): 41 to 2,174 s each on 16 vCPUs (AMD EPYC).", "a batch of HSE06 single points in our DFT code, 6 runs (108 atoms): 266 to 427 s each on 16 vCPUs (AMD EPYC).", "a further HSE06 single point in our DFT code, 14 runs (108 atoms): 162 to 603 s each on 8 vCPUs (Intel Xeon).", "a further r²SCAN relaxation in our DFT code, 4 runs (108 atoms): 518 to 726 s each on 4 vCPUs (Intel Xeon).", "a further HSE06 relaxation in our DFT code, 7 runs (108 atoms): 91 to 1,919 s each on 8 vCPUs (AMD EPYC, Intel Xeon).", "a further HSE06 relaxation in our DFT code, 7 runs (108 atoms): 88 to 210 s each on 16 vCPUs (AMD EPYC, Intel Xeon).", "a further r²SCAN relaxation in our DFT code, 5 runs (108 atoms): 27 to 196 s each on 8 vCPUs (Intel Xeon).", "a further r²SCAN relaxation in our DFT code, 6 runs (108 atoms): 40 to 117 s each on 16 vCPUs (Intel Xeon)."]}